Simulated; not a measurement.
{"formula": "MnGeF4", "space_group": "Pmn2_1", "property": "infrared spectrum", "method": {"name": "r²SCAN+U (U = 1.7 eV on Mn), from the harmonic vibrations at Γ and the Born charges, with those charges from Berry phases, and with the electronic permittivity in HSE06", "program": "dft", "known_error": "In our tests of r²SCAN on 200 measured infrared and Raman lines of 41 crystals, half of the frequencies were within 1.6% and nine in ten within 7%, soft ones worst, but no intensity was compared with a measurement; none of those tests was on a magnet."}, "notes": ["In our tests HSE06's electronic permittivity was 5% below the measured one in MnO, and 7 to 25% below PBEsol+U's in four oxides.", "By symmetry, the optical modes are 7A2, seen in Raman spectra alone; and 10A1 + 6B1 + 10B2, seen in both Raman and infrared spectra.", "Only a few kinds of bond are examined in naming a mode's motion, so it may also stretch others.", "The magnetic order has less symmetry than the atoms, and the modes are averaged over its domains, so any splitting that it causes is left out.", "The lines are at their harmonic, transverse frequencies, and a negative one is imaginary. Stability away from Γ wasn't calculated. Intensities are areas, averaged over directions and for a mole of the formula as it's written. A relative one has the largest as 100, and is null where symmetry forbids the line. Brackets give the direction of the field that is absorbed. Only the main shares of the kinetic energy are given.", "The remaining notes are on the crystal's structure and ground state.", "In our tests on five chlorides and bromides, the gap in r²SCAN with a U was up to 1.5 eV too narrow. We have tested no fluoride, whose gap may be several eV too narrow.", "r²SCAN+U can choose the wrong magnetic order, or give one to a crystal that really has none."], "caution": "Some of these results are doubtful; see the notes after them.", "values": {"infrared_active_lines": 26, "strongest_line_cm-1": null, "as_calculated_for_the_unstable_structure": {"strongest_line_cm-1": 424, "its_intensity_km_per_mol": 322, "total_intensity_km_per_mol": 1769, "highest_polar_longitudinal_frequency_cm-1": 586, "lines": [{"frequency_cm-1": -33, "symmetry": "B1 (∥ a)", "relative_intensity": 0, "raman_active": true, "kinetic_energy": "F 88%"}, {"frequency_cm-1": 49, "symmetry": "A2", "relative_intensity": null, "raman_active": true, "kinetic_energy": "Mn 43%, F 33%, Ge 24%"}, {"frequency_cm-1": 68, "symmetry": "B2 (∥ b)", "relative_intensity": 0, "raman_active": true, "kinetic_energy": "Ge 43%, Mn 42%, F 16%"}, {"frequency_cm-1": 74, "symmetry": "B2 (∥ b)", "relative_intensity": 2, "raman_active": true, "kinetic_energy": "F 80%"}, {"frequency_cm-1": 83, "symmetry": "A1 (∥ c)", "relative_intensity": 2, "raman_active": true, "kinetic_energy": "Mn 37%, F 34%, Ge 30%"}, {"frequency_cm-1": 94, "symmetry": "A1 (∥ c)", "relative_intensity": 6, "raman_active": true, "kinetic_energy": "F 47%, Mn 31%, Ge 22%"}, {"frequency_cm-1": 98, "symmetry": "A2", "relative_intensity": null, "raman_active": true, "kinetic_energy": "F 74%, Ge 26%"}, {"frequency_cm-1": 112, "symmetry": "A1 (∥ c)", "relative_intensity": 7, "raman_active": true, "kinetic_energy": "F 67%, Ge 23%"}, {"frequency_cm-1": 124, "symmetry": "A2", "relative_intensity": null, "raman_active": true, "kinetic_energy": "F 77%, Ge 23%"}, {"frequency_cm-1": 125, "symmetry": "B2 (∥ b)", "relative_intensity": 6, "raman_active": true, "kinetic_energy": "F 52%, Ge 27%, Mn 20%"}, {"frequency_cm-1": 137, "symmetry": "B1 (∥ a)", "relative_intensity": 26, "raman_active": true, "kinetic_energy": "F 75%, Ge 24%"}, {"frequency_cm-1": 169, "symmetry": "B2 (∥ b)", "relative_intensity": 4, "raman_active": true, "kinetic_energy": "F 43%, Mn 41%, Ge 15%"}, {"frequency_cm-1": 180, "symmetry": "B1 (∥ a)", "relative_intensity": 22, "raman_active": true, "kinetic_energy": "F 79%, Mn 20%"}, {"frequency_cm-1": 183, "symmetry": "A1 (∥ c)", "relative_intensity": 0, "raman_active": true, "kinetic_energy": "F 42%, Mn 38%, Ge 20%"}, {"frequency_cm-1": 189, "symmetry": "A2", "relative_intensity": null, "raman_active": true, "kinetic_energy": "F 90%"}, {"frequency_cm-1": 198, "symmetry": "A2", "relative_intensity": null, "raman_active": true, "kinetic_energy": "F 99%"}, {"frequency_cm-1": 213, "symmetry": "A1 (∥ c)", "relative_intensity": 56, "raman_active": true, "kinetic_energy": "F 79%, Mn 18%"}, {"frequency_cm-1": 226, "symmetry": "B1 (∥ a)", "relative_intensity": 3, "raman_active": true, "kinetic_energy": "F 62%, Mn 22%, Ge 16%"}, {"frequency_cm-1": 230, "symmetry": "B2 (∥ b)", "relative_intensity": 3, "raman_active": true, "kinetic_energy": "F 88%"}, {"frequency_cm-1": 251, "symmetry": "A1 (∥ c)", "relative_intensity": 9, "raman_active": true, "kinetic_energy": "F 72%, Ge 15%"}, {"frequency_cm-1": 265, "symmetry": "B1 (∥ a)", "relative_intensity": 23, "raman_active": true, "kinetic_energy": "F 74%, Mn 24%"}, {"frequency_cm-1": 267, "symmetry": "B2 (∥ b)", "relative_intensity": 34, "raman_active": true, "kinetic_energy": "F 63%, Ge 31%"}, {"frequency_cm-1": 272, "symmetry": "A2", "relative_intensity": null, "raman_active": true, "kinetic_energy": "Mn 49%, F 44%"}, {"frequency_cm-1": 284, "symmetry": "A1 (∥ c)", "relative_intensity": 0, "raman_active": true, "kinetic_energy": "F 71%, Ge 25%"}, {"frequency_cm-1": 321, "symmetry": "B2 (∥ b)", "relative_intensity": 3, "raman_active": true, "kinetic_energy": "F 66%, Mn 19%, Ge 16%"}, {"frequency_cm-1": 380, "symmetry": "A1 (∥ c)", "relative_intensity": 36, "raman_active": true, "kinetic_energy": "F 77%"}, {"frequency_cm-1": 384, "symmetry": "B2 (∥ b)", "relative_intensity": 45, "raman_active": true, "kinetic_energy": "F 77%, Mn 22%"}, {"frequency_cm-1": 408, "symmetry": "A1 (∥ c)", "relative_intensity": 45, "raman_active": true, "kinetic_energy": "F 84%", "motion": "stretches Ge–F"}, {"frequency_cm-1": 424, "symmetry": "B1 (∥ a)", "relative_intensity": 100, "raman_active": true, "kinetic_energy": "F 85%", "motion": "stretches Ge–F"}, {"frequency_cm-1": 436, "symmetry": "A2", "relative_intensity": null, "raman_active": true, "kinetic_energy": "F 82%, Ge 17%", "motion": "stretches Ge–F"}, {"frequency_cm-1": 492, "symmetry": "B2 (∥ b)", "relative_intensity": 70, "raman_active": true, "kinetic_energy": "F 87%", "motion": "stretches Ge–F"}, {"frequency_cm-1": 510, "symmetry": "B2 (∥ b)", "relative_intensity": 21, "raman_active": true, "kinetic_energy": "F 90%", "motion": "stretches Ge–F"}, {"frequency_cm-1": 534, "symmetry": "A1 (∥ c)", "relative_intensity": 23, "raman_active": true, "kinetic_energy": "F 90%", "motion": "stretches Ge–F"}]}}, "structure": {"cell": {"a": 6.591, "b": 3.902, "c": 6.924}, "sites": [["Mn", "2a", 0, 0.0186, 0], ["Ge", "2a", 0, 0.5593, 0.4868], ["F", "2a", 0, 0.5205, 0.1002], ["F", "2a", 0, 0.7882, 0.7256], ["F", "4b", 0.2031, 0.8641, 0.3994]], "relaxed_in": "r²SCAN+U (U = 1.7 eV on Mn)", "starting_structure": "a calculated one from the Alexandria database"}, "ground_state": {"method": "r²SCAN+U", "program": "dft", "energy_above_hull_meV_per_atom": 107, "magnetic_order": "antiferromagnetic"}, "notes_on_the_results": {"notes": ["No line or strength counts as a value, since the structure is unstable.", "The Born charges, as means over directions and each element's atoms, are 2.48 for Mn, 2.42 for Ge and −1.22 for F. A line's dipole needn't follow from the mean Born charges, since their principal values run from −2.52 to −0.56 for F.", "An imaginary frequency means that in r²SCAN+U the crystal would distort along that vibration. Moving the atoms along the vibration at 33i cm⁻¹ would lower the space group to Pc.", "The remaining notes are on the crystal's structure and ground state.", "The crystal's relaxation moved far from the starting structure."]}, "run_times": {"this_property": ["r²SCAN+U finite-difference Γ-point phonons with their ground state (24 atoms, 3×3×3 k-mesh, spin-polarised): 4.5 min on 16 vCPUs (AMD EPYC).", "r²SCAN+U single point with Berry-phase polarisation (24 atoms, 3×3×3 k-mesh, spin-polarised): 26 s on 4 vCPUs (Intel Xeon).", "r²SCAN+U single point with Berry-phase polarisation, 36 runs (24 atoms, 3×3×3 k-mesh, spin-polarised): 8 to 30 s each on 16 vCPUs, summing to 10 min.", "HSE06 single point (24 atoms, 2×2×2 k-mesh, spin-polarised): 14 s on 16 vCPUs (AMD EPYC).", "HSE06 DFPT permittivity and Born charges with their ground state (24 atoms, 2×2×2 k-mesh, further k-points of its own for the field's response, spin-polarised): 2.7 min on 32 vCPUs (AMD EPYC).", "Together these used 5.4 vCPU-hours."]}}